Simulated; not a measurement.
{"formula": "CoPS", "space_group": "Pmn2_1", "property": "band gap", "method": {"name": "HSE06, without phonons or spin–orbit coupling, but for the values that name the coupling", "program": "dft", "known_error": "In our tests on eight compounds of Cr, Fe, Co or Ni without moments, HSE06's gap was always wider than the measured one, by 0.5 to 2.3 eV, about as much as it lay above plain r²SCAN's."}, "notes": ["If this gap lies between the filled and the empty d levels of Co, HSE06 may overstate it, since in pyrite it sets such levels over 1 eV farther apart than GW does (Zhang and Jiang, 2021, Front. Chem. 9, 747972).", "HSE06's band edges were sought on its k-mesh, at points where the ground state's bands lie at or near their edges, and where its own levels pointed to a narrower gap. So a place that symmetry doesn't fix is usually taken from those bands, and is only rough.", "Coordinates of k are in the reciprocal axes of the conventional cell."], "values": {"band_gap_eV": 1.17, "gap_type": "indirect", "valence_top_at": "near k = (0, 0.4, 0)", "conduction_bottom_at": "zone-boundary point k = (0.5, 0, 0.5)", "least_direct_gap_eV": 1.89, "least_direct_gap_at": "near k = (0.06, 0.44, 0)", "band_gap_with_spin_orbit_eV": 1.15}, "measured": ["Measured on CoPS (pyrite-type derivative, tetragonal): band gap 0.4 eV (298 K)."], "structure": {"cell": {"a": 3.373, "b": 4.44, "c": 5.39}, "sites": [["Co", "2a", 0, 0.2449, 0], ["P", "2a", 0, 0.0481, 0.3783], ["S", "2a", 0, 0.4422, 0.6183]], "relaxed_in": "r²SCAN", "starting_structure": "a calculated one from the Alexandria database"}, "ground_state": {"method": "r²SCAN", "program": "dft", "energy_above_hull_meV_per_atom": 0, "band_gap_eV": 0.38, "magnetic_order": "none"}, "notes_on_the_results": {"notes": ["The gap with spin–orbit coupling is HSE06's, less the 0.02 eV that the coupling takes from the gap in r²SCAN on this structure."]}, "run_times": {"this_property": ["HSE06 single point with band energies (6 atoms, 250 k-points, bands at 5 k-points): 29 s on 16 vCPUs (Intel Xeon).", "r²SCAN+SOC single point with band energies (6 atoms, 200 k-points, with a search for the band edges over many further k-points): 8 s on 16 vCPUs (AMD EPYC).", "Together these used 9.9 vCPU-minutes.", "Of these, the runs added for a study of the band edges with spin–orbit coupling (methods run: r²SCAN+SOC) used 2.1 vCPU-minutes.", "A calculation may also rest on runs that weren't added for it."]}}